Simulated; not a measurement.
{"formula": "NiAu3Bi8", "space_group": "R-3", "property": "optical response and colour of a metal", "method": {"name": "r²SCAN+rVV10", "program": "dft", "known_error": "In our tests on 21 metals, its reflectance near 633 nm missed the measured one by 4 percentage points in the median, but by 19 to 28 in copper, TiN and AuAl₂, and in an earlier test by 38 in VN."}, "notes": ["The spectrum is that of independent particles, without local fields or spin–orbit coupling. The free electrons' damping isn't calculated, but taken as 0.1 eV. The transitions between bands are smeared by 0.1 eV, and their lifetimes, which would smooth peaks and dips, are left out.", "A reflectance is a flat surface's at normal incidence, and the colour is that of its mirror reflection in daylight. They and ε are means over polarisations. The film is free-standing and has that mean ε, and the sunlight is AM1.5G. The sphere is far smaller than the wavelength, and a value for a range is a mean over photon energy.", "r²SCAN+rVV10 puts the filled d bands of Au too high, so any transitions from them begin too low, in a true metal by some tenths of an eV.", "The lowest plasmon is taken as the first energy at which ε₁ rises through zero with an ε₂ under 2, or under 5 if that zero is sharp. The strongest peak of energy loss can lie far higher. Over 8 eV ε₁ often grazes zero, so the plasmon can be many eV wide, and another zero could have counted. Its energy hasn't been tested against measurement."], "structure": {"cell": {"a": 9.624, "c": 11.881}, "sites": [["Ni", "3a", 0, 0, 0], ["Au", "9e", 0.5, 0, 0], ["Bi", "6c", 0, 0, 0.3726], ["Bi", "18f", 0.0047, 0.2382, 0.1181]], "relaxed_in": "r²SCAN+rVV10", "starting_structure": "a calculated one, made by putting other elements into a structure from the Materials Project or the Crystallography Open Database and relaxing it with the learned potential PET-OMat"}, "values": {"unscreened_plasma_energy_of_free_electrons_eV": 4.84, "least_unscreened_plasma_energy_over_polarisations_eV": 4.77, "polarisation_of_plasmon_and_onset": "none, as they are those of the mean ε", "lowest_plasmon_eV": 14.3, "interband_onset_eV": null, "reflectance_percent": {"450 nm": 67, "550 nm": 70, "633 nm": 69, "650 nm": 69}, "permittivity_at_633_nm": {"ε1": -13, "ε2": 31}, "interband_ε2": {"0.5 eV": 67, "0.75 eV": 60, "1 eV": 64, "1.25 eV": 50, "1.5 eV": 44, "2 eV": 30, "3 eV": 15, "5 eV": 5.0}, "plasmonic_quality_−ε1/ε2_at_633_nm": 0.43, "colour_CIELAB": {"L*": 87, "a*": -1, "b*": 2, "C*": 2}, "sunlight_absorbed_by_an_opaque_piece_percent": 30, "daylight_through_a_10_nm_film_percent": 14, "width_of_hyperbolic_range_eV": 0.0, "absorption_of_a_small_sphere_in_water_um2_per_um3": {"400 to 700 nm": 11, "700 to 1350 nm": 2.9}, "mean_interband_ε2_from_800_to_2500_nm": 56}, "ground_state": {"method": "r²SCAN+rVV10", "program": "dft", "energy_above_hull_meV_per_atom": 9, "magnetic_order": "none"}, "notes_on_the_results": {"notes": ["The free electrons' plasma energy is 4.84 eV (4.9 across c and 4.8 along c). With the transitions between bands, the lowest plasmon lies at 14.30 eV, where the mean ε₁ rises through zero and ε₂, with the free electrons' part, is 0.98.", "The mean ε₂ of the transitions between bands is already over 1 at 0.3 eV, the lowest energy that is looked at, so no onset is given. A clear window, in which it stays under 1 just above the plasmon, is looked for only where the plasmon lies under 5 eV.", "The absorption of a small sphere of it in water has no strong, clear peak between 0.5 and 5 eV, but rises to 102 μm² per μm³ by 5 eV. The sphere's plasmon needs ε₁ near −3.5 and a small ε₂."]}, "run_times": {"this_property": ["r²SCAN+rVV10 single point with independent-particle optics (12 atoms, 200 k-points, 193 bands, k·p interpolation between the k-points): 50 s on 16 vCPUs (AMD EPYC)."]}}